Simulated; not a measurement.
{"formula": "Ni2CuSi4", "space_group": "R-3m", "property": "relaxed structure and formation energy", "method": {"name": "r²SCAN", "program": "dft", "known_error": "On alloys and other crystals with few anions or none in our tests, it missed measured formation enthalpies by 0.05 eV per atom and volumes by 1.5% on average. Its competing phases and elements may have used one too. Put on one zero, their energies agreed within 0.13 meV per atom in nine of ten, but about one magnetic run in fifty ended in another state."}, "notes": ["A learned potential took the relaxation's first steps, and DFT finished it. No distortion of lower symmetry was looked for, except any that an order of spins or orbitals brings, so the crystal may be unstable against one.", "The hull is built from a list of measured and predicted phases of these elements, in the same method. Most of those were relaxed by a learned potential and then loosely by DFT, which in a few left the potential's cell as it was.", "In our tests the cohesive energies of 22 transition metals missed by 0.4 eV per atom on average, and a compound carries its elements' errors in proportion.", "The states at the Fermi level are averaged over about 0.1 eV.", "A label such as Si1 counts that element's sites, in the structure's order.", "The formation energy is relative to ferromagnetic fcc Ni, fcc Cu and diamond Si.", "Our list of phases has no other structure of this formula, so none was compared."], "values": {"formation_energy_eV_per_atom": -0.281, "energy_above_hull_meV_per_atom": 31, "cohesive_energy_eV_per_atom": 4.83, "band_gap_eV": 0.0, "states_at_fermi_level_per_eV_per_atom": 0.23, "unenhanced_sommerfeld_coefficient_mJ_per_K2_per_mol_of_atoms": 0.55, "density_g_per_cm3": 5.28, "volume_Å3_per_atom": 13.18, "magnetic_order": "none", "dimensions_of_bonding": 3, "is_polar": false, "nearest_neighbours_Å": {"Ni–Si": 2.27, "Ni–Cu": 2.36}, "neighbours": {"Ni": "7 Si (3 at 2.27, 1 at 2.30 and 3 at 2.34 Å) and 1 Cu at 2.36 Å", "Cu": "2 Ni at 2.36 Å and 6 Si at 2.55 Å", "Si1": "4 Ni (3 at 2.27 and 1 at 2.30 Å) and 6 Si (3 at 2.62 and 3 at 2.75 Å)", "Si2": "3 Ni at 2.34 Å, 3 Cu at 2.55 Å and 3 Si at 2.75 Å"}, "shortest_distances_of_other_pairs_Å": {"Ni–Ni": 3.69, "Cu–Cu": 3.69}, "lowest_mixture_of_other_formulas": [{"formula": "NiSi2", "space_group": "Fm-3m", "share_of_atoms": 0.75, "formation_energy_eV_per_atom": -0.351, "structure_is_from": "the Materials Project"}, {"formula": "Cu4Si", "space_group": "P2_13", "share_of_atoms": 0.179, "formation_energy_eV_per_atom": -0.081, "structure_is_from": "our own calculations"}, {"formula": "NiSi", "space_group": "Pnma", "share_of_atoms": 0.071, "formation_energy_eV_per_atom": -0.475, "structure_is_from": "the Materials Project"}], "energy_above_that_mixture_meV_per_atom": 31}, "structure": {"cell": {"a": 3.695, "c": 23.415}, "sites": [["Ni", "6c", 0, 0, 0.1009], ["Cu", "3a", 0, 0, 0], ["Si", "6c", 0, 0, 0.199], ["Si", "6c", 0, 0, 0.3933]], "relaxed_in": "r²SCAN", "before_relaxation": {"source": "a calculated one from the Alexandria database", "space_group": "R-3m", "cell": {"a": 3.721, "c": 23.671}, "sites": [["Ni", "6c", 0, 0, 0.1009], ["Cu", "3a", 0, 0, 0], ["Si", "6c", 0, 0, 0.1989], ["Si", "6c", 0, 0, 0.3926]]}}, "notes_on_the_results": {"notes": ["The relaxed crystal is itself among the listed phases, one from Alexandria.", "No lower state came from starting with parallel spins."]}, "run_times": {"relaxation_and_ground_state": ["The learned potential PET-OMat, first guess at the structure, which DFT may not use (7 atoms): 13 s on 4 vCPUs (AMD EPYC).", "r²SCAN single point, 5 runs (7 atoms): from 9 s (100 k-points, spin-polarised) to 15 s (1,323 k-points) on 4 vCPUs (AMD EPYC), summing to 57 s.", "r²SCAN relaxation (7 atoms, 400 k-points, 5 steps): 15 s on 4 vCPUs (AMD EPYC).", "r²SCAN single point with band energies (7 atoms, 578 k-points, bands at 267 k-points): 24 s on 4 vCPUs (AMD EPYC).", "Together these used 7.3 vCPU-minutes."]}}